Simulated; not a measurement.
{"formula": "PtGaTaO6", "space_group": "P4_2nm", "property": "orbital make-up of the electronic states", "method": {"name": "r²SCAN, with Löwdin's projections of the states", "program": "our DFT code", "known_error": "In our tests on 61 crystals, our DFT code and VASP agreed within 0.05 eV on a centre and 1 point on a share nine times in ten, but another choice of orbitals often changes a share by 10 to 60% of itself, and typically moves a centre by 0.1 eV, or by 0.3 for an early metal's d and 0.7 for a metal's p."}, "notes": ["Our DFT code projects the states on free atoms' orbitals, made orthogonal by Löwdin's method, and our own script averages over energy, so counts and shares are approximate.", "A shell's centre is the mean energy of the middle 80% of its filled states, over all its element's atoms, and its marks are the means around their 10% and 90% points. Its count includes its share of the bonds, so a formally empty shell has one too.", "What a shell has below the lowest energy that is counted, as in the 2s bands of N, O and F, is left out, so its count can be short.", "Energies are from the valence-band top, and states are counted down to −12 eV, or −17 for Ga 4s. A shell may have gaps between its marks, so its centre is a mean and needn't be a level. Weight in a distant band can pull a mark far out, and the centre too.", "The shares of the highest filled and the lowest empty state are means over any states that are degenerate with them. Those within 0.3 eV can differ, since a flatter band nearby can outweigh that state.", "The rest of the states lies in shells that aren't named, such as most elements' outer s, or in no orbital, as between the atoms. Most metals' empty p shells aren't projected on, so their neighbours' counts and shares take in part of that weight.", "These states are calculated without spin–orbit coupling, which would split Pt 5d and Ta 5d.", "The remaining notes are on the crystal's structure and ground state.", "In our tests on compounds of Rh, Ir, Pd, Pt or Au with oxygen or a halogen, the gap in r²SCAN was typically 30 to 50% narrower than HSE06's, which may itself be too wide."], "values": {"filled_shells": {"Pt 5d": {"electrons_per_atom": 7.6, "centre_eV": -3.71, "lower_mark_eV": -6.9, "upper_mark_eV": -0.5}, "Ga 4s": {"electrons_per_atom": 0.5, "centre_eV": -6.75, "lower_mark_eV": -8.1, "upper_mark_eV": -2.9}, "Ga 4p": {"electrons_per_atom": 0.7, "centre_eV": -4.97, "lower_mark_eV": -7.0, "upper_mark_eV": -2.0}, "Ta 5d": {"electrons_per_atom": 2.3, "centre_eV": -4.69, "lower_mark_eV": -7.2, "upper_mark_eV": -2.0}, "O 2p": {"electrons_per_atom": 4.9, "centre_eV": -3.62, "lower_mark_eV": -6.7, "upper_mark_eV": -1.1}}, "shares_within_0.3_eV_of_the_valence_band_top_percent": {"O 2p": 60, "Pt 5d": 36, "Ta 5d": 2, "the rest": 1}, "shares_within_0.3_eV_of_the_conduction_band_bottom_percent": {"Pt 5d": 40, "Ta 5d": 31, "O 2p": 20, "the rest": 9}, "shares_of_the_highest_filled_state_percent": {"O 2p": 64, "Pt 5d": 34, "Ta 5d": 1, "the rest": 1}, "shares_of_the_lowest_empty_state_percent": {"Pt 5d": 43, "Ta 5d": 31, "O 2p": 16, "the rest": 10}}, "structure": {"cell": {"a": 4.619, "c": 9.177}, "sites": [["Pt", "2a", 0, 0, 0], ["Ga", "2a", 0, 0, 0.3332], ["Ta", "2a", 0, 0, 0.6669], ["O", "4c", 0.1928, 0.1928, 0.169], ["O", "4c", 0.1939, 0.1939, 0.5015], ["O", "4c", 0.1982, 0.1982, 0.829]], "relaxed_in": "r²SCAN", "starting_structure": "a calculated one from the Alexandria database"}, "ground_state": {"method": "r²SCAN", "program": "our DFT code", "energy_above_hull_meV_per_atom": 27, "magnetic_order": "none"}, "run_times": {"this_property": ["Our DFT code, r²SCAN single point with density of states (18 atoms, 108 k-points, 864-point k-mesh for the density of states): 30 s on 16 vCPUs (AMD EPYC)."]}}